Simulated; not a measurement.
{"pair": "Br–Sb", "atomic_numbers": [35, 51], "series": ["Short-range repulsion between Br and another atom", "Short-range repulsion between Sb and another atom"], "about": "The energy of two neutral atoms as they're pushed together, over that of the separate atoms in the same method. It sets how an ion scatters and slows in plasma etching, sputtering and implantation. Each value is that of the lowest electronic state found with the nuclei at rest. A real collision can be too fast to stay in that state, and can eject electrons, and in a solid the neighbours change the last few eV.", "method": "All-electron calculations in PySCF, spin-unrestricted, with scalar relativity (spin-free X2C), Gaussian nuclei, density fitting and no spin–orbit coupling. The basis is Dyall's uncontracted all-electron triple-zeta one, to which we added even-tempered diffuse functions, and d and f functions in its gaps. It has no counterpoise correction. Of the functionals, r²SCAN is the main one, and only ωB97M-V has a term for dispersion.", "search": "At each distance r²SCAN searched the spins and the numbers of filled σ, π, δ and φ orbitals, in the like double-zeta basis, with real orbitals and the symmetry C2v. It moved one electron at a time, tried the neighbouring distances' configurations and orbitals, and tried opposite spins on the two atoms. The other methods ranked up to twelve of its configurations within 2 eV of its lowest, in that basis. Its own lowest few and each of theirs were then run in the triple-zeta basis, where each method gives its lowest. They all start from r²SCAN's orbitals, so they can miss a state that it puts higher or lacks, as where Hartree–Fock would part the two spins further, or slide into another of the same symmetry. No solution's stability was tested, so one may be a saddle point, and too high. For each free atom, up to eight within 2 eV were run in every method. A d-block atom was also run from every high-spin filling of its s and d orbitals, and of their hybrids. Under about 100 eV, Hartree–Fock then made a like search of its own for the pair, and gives the lower of its two results. MP2 and CCSD(T) weren't run on that search's states.", "correlated_methods": "CCSD(T) is unrestricted MP2 in the triple-zeta basis, plus the difference between CCSD(T) and MP2 in the double-zeta one, without its highest empty orbitals. For the pair it's the lowest over the configurations that are lowest in r²SCAN, ωB97M-V or MP2. A run with an amplitude over 0.6 has broken down, and isn't counted, for the pair or for an atom. CCSD(T) also needs the same Hartree–Fock determinant in both bases. So under 100 eV it isn't given where a jump in the difference between their MP2 correlation energies suggests otherwise, as at about 0.2% of points. MP2 and CCSD(T) correlate the outer 22 of the 86 electrons, and are given only at distances where a gap still lies between those and the rest. In MP2 tests of four heavy pairs that freeze shallow shells, that raised the repulsion by up to 4% at 20 to 110 eV, and by up to 16% at a few eV.", "formulas": "ZBL, Kr–C and Molière aren't calculations of this pair. They're the general screened Coulomb formulas that simulators of sputtering and implantation use, with the last two on Firsov's screening length, as in SDTrimSP's manual (Mutzke et al., report IPP 2019-02).", "numerical_checks": "A sample of 89 pairs was searched again, about twice as widely. Atoms with open d shells are the hardest to search, and there is one such atom in 39 of those pairs, and two in 14. Of the sample's 1845 distances, the second search was over 0.05 eV lower at 5 (at worst by 0.08 eV, for Mg–La at 2.2 Å, or 4% of its energy of 2.11 eV), and the first at 4 (at worst by 0.12 eV, for Br–Zr at 2 Å, or 7.1% of its energy of -1.67 eV). At 24 test geometries of 12 pairs, a much finer grid, exact integrals on the same density, and dropping fewer nearly dependent functions each moved r²SCAN's repulsion by at most 0.004 eV, and at most 0.7%.", "lab_check": "This sort of pair hasn't been checked against measurements, which we have only for pairs of noble gases. Pairs of noble gases missed our check against 26 curves of 14 pairs, which were fitted to the scattering of fast beams between 1954 and 1974, and mostly come from one review (Leonas, Sov. Phys. Usp. 15, 266 (1973)). At the middles of those curves, from 0.4 to 78 eV, r²SCAN's closest approach is off by a mean 5.4% (the mark was 5%, the signed mean is +3.7% and the worst 13%), CCSD(T)'s by 5.4% and the ZBL formula's by 9.7%. In its changes between pairs, of a mean 0.61 Å, r²SCAN is off by 21% (the mark was a third), with the right sign in 219 of the 222 over 0.1 Å.", "doubts": ["Some of these results are doubtful; see the notes after them."], "free_atoms_in_r²SCAN": {"Br": {"spin": 1, "highest_filled_level_eV": -7.75}, "Sb": {"spin": 3, "highest_filled_level_eV": -5.83}}, "energies_eV": [{"distance_Å": 0.3, "r²SCAN": 10567.2, "LDA": 10540.0, "PBE0": 10560.4, "ωB97M-V": 10566.6, "Hartree–Fock": 10580.0, "ZBL": 10894.5, "Kr–C": 10360.0, "Molière": 11000.1}, {"distance_Å": 0.35, "r²SCAN": 7193.3, "LDA": 7170.4, "PBE0": 7188.5, "ωB97M-V": 7193.8, "Hartree–Fock": 7207.8, "ZBL": 7296.8, "Kr–C": 6930.0, "Molière": 7697.9}, {"distance_Å": 0.4, "r²SCAN": 5058.6, "LDA": 5039.9, "PBE0": 5055.3, "ωB97M-V": 5059.6, "Hartree–Fock": 5073.3, "MP2": 5070.1, "CCSD(T)": 5070.2, "ZBL": 5058.4, "Kr–C": 4786.5, "Molière": 5555.2}, {"distance_Å": 0.45, "r²SCAN": 3563.2, "LDA": 3548.3, "PBE0": 3560.4, "ωB97M-V": 3563.8, "Hartree–Fock": 3573.1, "MP2": 3569.7, "CCSD(T)": 3569.9, "ZBL": 3604.6, "Kr–C": 3392.7, "Molière": 4097.7}, {"distance_Å": 0.5, "r²SCAN": 2588.0, "LDA": 2575.6, "PBE0": 2586.2, "ωB97M-V": 2589.1, "Hartree–Fock": 2598.1, "MP2": 2593.9, "CCSD(T)": 2594.2, "ZBL": 2626.8, "Kr–C": 2456.9, "Molière": 3071.6}, {"distance_Å": 0.6, "r²SCAN": 1476.0, "LDA": 1466.4, "PBE0": 1474.7, "ωB97M-V": 1476.9, "Hartree–Fock": 1484.8, "MP2": 1480.5, "CCSD(T)": 1481.0, "ZBL": 1470.0, "Kr–C": 1356.6, "Molière": 1785.7}, {"distance_Å": 0.7, "r²SCAN": 891.4, "LDA": 883.7, "PBE0": 890.4, "ωB97M-V": 892.4, "Hartree–Fock": 899.4, "MP2": 895.5, "CCSD(T)": 895.9, "ZBL": 866.9, "Kr–C": 789.7, "Molière": 1071.3}, {"distance_Å": 0.8, "r²SCAN": 543.2, "LDA": 537.1, "PBE0": 542.6, "ωB97M-V": 544.1, "Hartree–Fock": 549.7, "MP2": 546.1, "CCSD(T)": 546.7, "ZBL": 531.6, "Kr–C": 477.9, "Molière": 656.8}, {"distance_Å": 0.9, "r²SCAN": 334.2, "LDA": 329.5, "PBE0": 333.8, "ωB97M-V": 335.0, "Hartree–Fock": 339.1, "MP2": 335.9, "CCSD(T)": 336.5, "ZBL": 336.1, "Kr–C": 297.6, "Molière": 409.3}, {"distance_Å": 1.0, "r²SCAN": 211.9, "LDA": 208.1, "PBE0": 211.6, "ωB97M-V": 212.5, "Hartree–Fock": 215.9, "MP2": 212.9, "CCSD(T)": 213.5, "ZBL": 218.0, "Kr–C": 189.3, "Molière": 258.2}, {"distance_Å": 1.1, "r²SCAN": 138.5, "LDA": 135.4, "PBE0": 138.4, "ωB97M-V": 139.1, "Hartree–Fock": 142.1, "MP2": 139.2, "CCSD(T)": 139.7, "ZBL": 144.5, "Kr–C": 122.4, "Molière": 164.6}, {"distance_Å": 1.2, "r²SCAN": 92.42, "LDA": 89.7, "PBE0": 92.3, "ωB97M-V": 92.86, "Hartree–Fock": 95.71, "MP2": 92.9, "CCSD(T)": 93.43, "ZBL": 97.7, "Kr–C": 80.09, "Molière": 105.8}, {"distance_Å": 1.3, "r²SCAN": 62.04, "LDA": 59.64, "PBE0": 61.94, "ωB97M-V": 62.39, "Hartree–Fock": 65.09, "MP2": 62.43, "CCSD(T)": 62.93, "ZBL": 67.23, "Kr–C": 52.93, "Molière": 68.46}, {"distance_Å": 1.4, "r²SCAN": 41.32, "LDA": 39.21, "PBE0": 41.24, "ωB97M-V": 41.61, "Hartree–Fock": 44.13, "MP2": 41.66, "CCSD(T)": 42.12, "ZBL": 47.03, "Kr–C": 35.25, "Molière": 44.57}, {"distance_Å": 1.5, "r²SCAN": 26.96, "LDA": 25.12, "PBE0": 26.9, "ωB97M-V": 27.2, "Hartree–Fock": 29.51, "MP2": 27.28, "CCSD(T)": 27.67, "ZBL": 33.38, "Kr–C": 23.62, "Molière": 29.17}, {"distance_Å": 1.6, "r²SCAN": 16.99, "LDA": 15.38, "PBE0": 16.95, "ωB97M-V": 17.18, "Hartree–Fock": 19.3, "MP2": 17.28, "CCSD(T)": 17.62, "ZBL": 24.02, "Kr–C": 15.91, "Molière": 19.17}, {"distance_Å": 1.8, "r²SCAN": 5.371, "LDA": 4.135, "PBE0": 5.374, "ωB97M-V": 5.532, "Hartree–Fock": 7.312, "MP2": 5.674, "CCSD(T)": 5.899, "ZBL": 12.89, "Kr–C": 7.313, "Molière": 8.377}, {"distance_Å": 2.0, "r²SCAN": 0.068, "LDA": -0.93, "PBE0": 0.1, "ωB97M-V": 0.216, "Hartree–Fock": 1.773, "MP2": 0.396, "CCSD(T)": 0.535, "ZBL": 7.191, "Kr–C": 3.406, "Molière": 3.706}, {"distance_Å": 2.2, "r²SCAN": -2.138, "LDA": -2.989, "PBE0": -2.085, "ωB97M-V": -1.985, "Hartree–Fock": -0.572, "MP2": -1.782, "CCSD(T)": -1.708, "ZBL": 4.138, "Kr–C": 1.603, "Molière": 1.656}, {"distance_Å": 2.4, "r²SCAN": -2.845, "LDA": -3.603, "PBE0": -2.776, "ωB97M-V": -2.677, "Hartree–Fock": -1.357, "MP2": -2.467, "CCSD(T)": -2.44, "ZBL": 2.437, "Kr–C": 0.761, "Molière": 0.746}], "closest_approach": {"about": "The turning point of a head-on collision with that energy in the centre-of-mass frame, by interpolating each method's energies.", "values": [{"energy_eV": 1, "distance_Å": {"r²SCAN": 1.949, "LDA": 1.902, "PBE0": 1.951, "ωB97M-V": 1.957, "Hartree–Fock": 2.048, "MP2": 1.965, "CCSD(T)": 1.973, "ZBL": 2.752, "Kr–C": 2.326, "Molière": 2.326}, "formulas'_errors_in_%_of_r²SCAN's_distance": {"ZBL": 41.2, "Kr–C": 19.3, "Molière": 19.3}, "of_the_methods_but_Hartree–Fock": {"spread_in_%_of_r²SCAN's_distance": 3.6, "against_ZBL": "all stop the atoms closer together"}}, {"energy_eV": 3, "distance_Å": {"r²SCAN": 1.87, "LDA": 1.833, "PBE0": 1.871, "ωB97M-V": 1.875, "Hartree–Fock": 1.939, "MP2": 1.881, "CCSD(T)": 1.887, "ZBL": 2.321, "Kr–C": 2.034, "Molière": 2.052}, "formulas'_errors_in_%_of_r²SCAN's_distance": {"ZBL": 24.1, "Kr–C": 8.7, "Molière": 9.7}, "of_the_methods_but_Hartree–Fock": {"spread_in_%_of_r²SCAN's_distance": 2.9, "against_ZBL": "all stop the atoms closer together"}}, {"energy_eV": 10, "distance_Å": {"r²SCAN": 1.701, "LDA": 1.677, "PBE0": 1.701, "ωB97M-V": 1.704, "Hartree–Fock": 1.74, "MP2": 1.706, "CCSD(T)": 1.711, "ZBL": 1.885, "Kr–C": 1.719, "Molière": 1.757}, "formulas'_errors_in_%_of_r²SCAN's_distance": {"ZBL": 10.9, "Kr–C": 1.1, "Molière": 3.3}, "of_the_methods_but_Hartree–Fock": {"spread_in_%_of_r²SCAN's_distance": 2.0, "against_ZBL": "all stop the atoms closer together"}}, {"energy_eV": 30, "distance_Å": {"r²SCAN": 1.476, "LDA": 1.461, "PBE0": 1.475, "ωB97M-V": 1.477, "Hartree–Fock": 1.496, "MP2": 1.478, "CCSD(T)": 1.481, "ZBL": 1.532, "Kr–C": 1.44, "Molière": 1.493}, "formulas'_errors_in_%_of_r²SCAN's_distance": {"ZBL": 3.8, "Kr–C": -2.4, "Molière": 1.2}, "of_the_methods_but_Hartree–Fock": {"spread_in_%_of_r²SCAN's_distance": 1.4, "against_ZBL": "all stop the atoms closer together"}}, {"energy_eV": 100, "distance_Å": {"r²SCAN": 1.18, "LDA": 1.173, "PBE0": 1.18, "ωB97M-V": 1.181, "Hartree–Fock": 1.189, "MP2": 1.182, "CCSD(T)": 1.183, "ZBL": 1.194, "Kr–C": 1.147, "Molière": 1.213}, "formulas'_errors_in_%_of_r²SCAN's_distance": {"ZBL": 1.2, "Kr–C": -2.8, "Molière": 2.8}, "of_the_methods_but_Hartree–Fock": {"spread_in_%_of_r²SCAN's_distance": 0.8, "against_ZBL": "all stop the atoms closer together"}}, {"energy_eV": 300, "distance_Å": {"r²SCAN": 0.923, "LDA": 0.92, "PBE0": 0.923, "ωB97M-V": 0.924, "Hartree–Fock": 0.926, "MP2": 0.924, "CCSD(T)": 0.925, "ZBL": 0.926, "Kr–C": 0.898, "Molière": 0.967}, "formulas'_errors_in_%_of_r²SCAN's_distance": {"ZBL": 0.3, "Kr–C": -2.7, "Molière": 4.8}, "of_the_methods_but_Hartree–Fock": {"spread_in_%_of_r²SCAN's_distance": 0.5, "against_ZBL": "all stop the atoms closer together"}}, {"energy_eV": 1000, "distance_Å": {"r²SCAN": 0.677, "LDA": 0.675, "PBE0": 0.677, "ωB97M-V": 0.677, "Hartree–Fock": 0.678, "MP2": 0.678, "CCSD(T)": 0.678, "ZBL": 0.672, "Kr–C": 0.655, "Molière": 0.714}, "formulas'_errors_in_%_of_r²SCAN's_distance": {"ZBL": -0.7, "Kr–C": -3.2, "Molière": 5.5}, "of_the_methods_but_Hartree–Fock": {"spread_in_%_of_r²SCAN's_distance": 0.4, "against_ZBL": "all stop the atoms farther apart"}}, {"energy_eV": 3000, "distance_Å": {"r²SCAN": 0.4763, "LDA": 0.4756, "PBE0": 0.4762, "ωB97M-V": 0.4764, "Hartree–Fock": 0.4769, "MP2": 0.4767, "CCSD(T)": 0.4767, "ZBL": 0.4786, "Kr–C": 0.4687, "Molière": 0.504}, "formulas'_errors_in_%_of_r²SCAN's_distance": {"ZBL": 0.5, "Kr–C": -1.6, "Molière": 5.8}, "of_the_methods_but_Hartree–Fock": {"spread_in_%_of_r²SCAN's_distance": 0.2, "against_ZBL": "all stop the atoms closer together"}}]}, "momentum_transfer_cross_section": {"about": "The classical scattering integral of 1 − cos θ over the impact area, at that energy in the centre-of-mass frame, by our own quadrature. A calculated curve counts only where it's positive, so the pair's attraction is left out. The nuclear stopping is the energy that the moving atom loses to one at rest, integrated over the impact area, and so is that area times half its loss in a head-on collision. It's for the elements' mean masses, and leaves out electronic stopping.", "values": [{"energy_eV": 100, "area_Å²": {"r²SCAN": 5.11, "LDA": 5.04, "PBE0": 5.11, "ωB97M-V": 5.12, "Hartree–Fock": 5.2, "MP2": 5.12, "CCSD(T)": 5.14, "ZBL": 5.2, "Kr–C": 4.75, "Molière": 5.24}, "formulas'_errors_in_%_of_r²SCAN's_area": {"ZBL": 1.7, "Kr–C": -7.0, "Molière": 2.5}, "nuclear_stopping": {"Br on Sb": {"energy_in_the_laboratory_eV": 166, "eV_Å²": {"r²SCAN": 405.0, "ZBL": 412.0}}, "Sb on Br": {"energy_in_the_laboratory_eV": 252, "eV_Å²": {"r²SCAN": 617.0, "ZBL": 628.0}}}}, {"energy_eV": 300, "area_Å²": {"r²SCAN": 3.18, "LDA": 3.16, "PBE0": 3.18, "ωB97M-V": 3.19, "Hartree–Fock": 3.21, "MP2": 3.19, "CCSD(T)": 3.19, "ZBL": 3.2, "Kr–C": 3.0, "Molière": 3.43}, "formulas'_errors_in_%_of_r²SCAN's_area": {"ZBL": 0.4, "Kr–C": -5.8, "Molière": 7.8}, "nuclear_stopping": {"Br on Sb": {"energy_in_the_laboratory_eV": 497, "eV_Å²": {"r²SCAN": 757.0, "ZBL": 760.0}}, "Sb on Br": {"energy_in_the_laboratory_eV": 757, "eV_Å²": {"r²SCAN": 1150.0, "ZBL": 1160.0}}}}, {"energy_eV": 1000, "area_Å²": {"r²SCAN": 1.77, "LDA": 1.76, "PBE0": 1.77, "ωB97M-V": 1.77, "Hartree–Fock": 1.78, "MP2": 1.78, "CCSD(T)": 1.78, "ZBL": 1.75, "Kr–C": 1.66, "Molière": 1.96}, "formulas'_errors_in_%_of_r²SCAN's_area": {"ZBL": -1.5, "Kr–C": -6.4, "Molière": 10.5}, "nuclear_stopping": {"Br on Sb": {"energy_in_the_laboratory_eV": 1656, "eV_Å²": {"r²SCAN": 1400.0, "ZBL": 1380.0}}, "Sb on Br": {"energy_in_the_laboratory_eV": 2524, "eV_Å²": {"r²SCAN": 2140.0, "ZBL": 2110.0}}}}, {"energy_eV": 3000, "area_Å²": {"r²SCAN": 0.923, "LDA": 0.92, "PBE0": 0.923, "ωB97M-V": 0.924, "Hartree–Fock": 0.926, "MP2": 0.925, "CCSD(T)": 0.925, "ZBL": 0.922, "Kr–C": 0.882, "Molière": 1.04}, "formulas'_errors_in_%_of_r²SCAN's_area": {"ZBL": -0.1, "Kr–C": -4.5, "Molière": 12.6}, "nuclear_stopping": {"Br on Sb": {"energy_in_the_laboratory_eV": 4969, "eV_Å²": {"r²SCAN": 2190.0, "ZBL": 2190.0}}, "Sb on Br": {"energy_in_the_laboratory_eV": 7571, "eV_Å²": {"r²SCAN": 3340.0, "ZBL": 3340.0}}}}]}, "electronic_states": {"about": "In r²SCAN. The screening is the energy as a share of the bare nuclei's repulsion. The spin is the excess of electrons with one spin over those with the other, or 2S. Where S² is well over S(S + 1), the determinant mixes several spin states, and its spin needn't be the true ground state's. Other methods' spins are given where their lowest configuration's differs. A dipole is positive if the second atom's end is. The next configuration's energy is over the lowest's, and is given only where one that was run lies within 1 eV. It has to differ in its numbers of σ, π, δ or φ electrons, or of doubly filled orbitals.", "values": [{"distance_Å": 0.3, "screening": 0.123, "electrons": "32 σ, 38 π, 12 δ, 4 φ", "spin": 2, "S²": 2.02, "highest_filled_level_eV": -3.93, "dipole_D": -3.54, "next_configuration_eV": 0.98, "starts_tried": 19}, {"distance_Å": 0.35, "screening": 0.098, "electrons": "32 σ, 37 π, 13 δ, 4 φ", "spin": 2, "S²": 2.02, "highest_filled_level_eV": -2.47, "dipole_D": -3.08, "next_configuration_eV": 0.6, "starts_tried": 21}, {"distance_Å": 0.4, "screening": 0.0787, "electrons": "33 σ, 36 π, 13 δ, 4 φ", "spin": 2, "S²": 2.0, "highest_filled_level_eV": -2.08, "dipole_D": 0.17, "next_configuration_eV": 0.13, "starts_tried": 28}, {"distance_Å": 0.45, "screening": 0.0624, "electrons": "34 σ, 36 π, 14 δ, 2 φ", "spin": 4, "S²": 6.01, "highest_filled_level_eV": -3.43, "dipole_D": -3.19, "starts_tried": 24}, {"distance_Å": 0.5, "screening": 0.0503, "electrons": "35 σ, 36 π, 14 δ, 1 φ", "spin": 4, "S²": 6.01, "highest_filled_level_eV": -3.92, "dipole_D": -1.35, "starts_tried": 32}, {"distance_Å": 0.6, "screening": 0.0345, "electrons": "35 σ, 38 π, 13 δ", "spin": 4, "S²": 6.01, "highest_filled_level_eV": -3.34, "dipole_D": -1.78, "spin_in_other_methods": {"LDA": 2, "PBE0": 2, "ωB97M-V": 2, "Hartree–Fock": 2, "CCSD(T)": 2}, "next_configuration_eV": 0.14, "starts_tried": 33}, {"distance_Å": 0.7, "screening": 0.0243, "electrons": "36 σ, 38 π, 12 δ", "spin": 2, "S²": 2.02, "highest_filled_level_eV": -3.22, "dipole_D": -3.3, "next_configuration_eV": 0.82, "starts_tried": 23}, {"distance_Å": 0.8, "screening": 0.0169, "electrons": "36 σ, 38 π, 12 δ", "spin": 2, "S²": 2.02, "highest_filled_level_eV": -3.28, "dipole_D": -2.82, "starts_tried": 19}, {"distance_Å": 0.9, "screening": 0.0117, "electrons": "36 σ, 38 π, 12 δ", "spin": 2, "S²": 2.01, "highest_filled_level_eV": -3.31, "dipole_D": -2.42, "starts_tried": 18}, {"distance_Å": 1.0, "screening": 0.00824, "electrons": "36 σ, 38 π, 12 δ", "spin": 2, "S²": 2.01, "highest_filled_level_eV": -3.43, "dipole_D": -2.32, "starts_tried": 17}, {"distance_Å": 1.1, "screening": 0.00593, "electrons": "36 σ, 38 π, 12 δ", "spin": 2, "S²": 2.01, "highest_filled_level_eV": -3.56, "dipole_D": -2.4, "starts_tried": 16}, {"distance_Å": 1.2, "screening": 0.00431, "electrons": "36 σ, 38 π, 12 δ", "spin": 2, "S²": 2.01, "highest_filled_level_eV": -3.67, "dipole_D": -2.52, "starts_tried": 10}, {"distance_Å": 1.3, "screening": 0.00314, "electrons": "36 σ, 38 π, 12 δ", "spin": 2, "S²": 2.01, "highest_filled_level_eV": -3.76, "dipole_D": -2.6, "starts_tried": 10}, {"distance_Å": 1.4, "screening": 0.00225, "electrons": "36 σ, 38 π, 12 δ", "spin": 2, "S²": 2.01, "highest_filled_level_eV": -3.86, "dipole_D": -2.59, "starts_tried": 10}, {"distance_Å": 1.5, "screening": 0.00157, "electrons": "36 σ, 38 π, 12 δ", "spin": 2, "S²": 2.01, "highest_filled_level_eV": -3.97, "dipole_D": -2.47, "starts_tried": 10}, {"distance_Å": 1.6, "screening": 0.00106, "electrons": "36 σ, 38 π, 12 δ", "spin": 2, "S²": 2.01, "highest_filled_level_eV": -4.1, "dipole_D": -2.26, "starts_tried": 10}, {"distance_Å": 1.8, "screening": 0.000376, "electrons": "36 σ, 38 π, 12 δ", "spin": 2, "S²": 2.01, "highest_filled_level_eV": -4.42, "dipole_D": -1.61, "starts_tried": 8}, {"distance_Å": 2.0, "screening": 5.29e-06, "electrons": "36 σ, 38 π, 12 δ", "spin": 2, "S²": 2.01, "highest_filled_level_eV": -4.77, "dipole_D": -0.75, "starts_tried": 8}, {"distance_Å": 2.2, "screening": -0.000183, "electrons": "36 σ, 38 π, 12 δ", "spin": 2, "S²": 2.01, "highest_filled_level_eV": -5.14, "dipole_D": 0.22, "starts_tried": 10}, {"distance_Å": 2.4, "screening": -0.000266, "electrons": "36 σ, 38 π, 12 δ", "spin": 2, "S²": 2.01, "highest_filled_level_eV": -5.48, "dipole_D": 1.23, "starts_tried": 10}]}, "convergence_with_the_basis": [{"distance_Å": 0.5, "r²SCAN_eV": {"double_zeta": 2612.3, "triple_zeta": 2588.0, "quadruple_zeta": 2582.7}, "triple_over_quadruple_in_%": 0.2}, {"distance_Å": 0.9, "r²SCAN_eV": {"double_zeta": 337.0, "triple_zeta": 334.2, "quadruple_zeta": 333.3}, "triple_over_quadruple_in_%": 0.3}, {"distance_Å": 1.5, "r²SCAN_eV": {"double_zeta": 27.19, "triple_zeta": 26.96, "quadruple_zeta": 26.85}, "triple_over_quadruple_in_%": 0.4}, {"distance_Å": 1.8, "r²SCAN_eV": {"double_zeta": 5.467, "triple_zeta": 5.371, "quadruple_zeta": 5.321}, "triple_over_quadruple_in_%": 0.9}], "against_VASP": {"about": "How close VASP's PAW files can come. These are other runs than those above: r²SCAN without spin and with Fermi smearing of 0.3 eV, for the pair and its atoms, so that both codes treat spin and occupations alike. The values are free energies. VASP had its PBE-made files, a cubic box of 11 Å and the stated cutoff. Its error is against PySCF with all electrons, and includes those of its frozen cores, its overlapping spheres, its cutoff and its box, and that of PySCF's basis. The box's reached 3.5% in tests with Cs, at 3 eV. VASP's error is given as a percentage only where the all-electron repulsion is over 3 eV. A null is a run that didn't converge or finish, as VASP's may not where its spheres overlap far.", "values": [{"distance_Å": 1.0, "all_electrons_eV": 211.5, "VASP_eV": {"Br and Sb at 400 eV": 173.3, "Br_GW and Sb_sv_GW at 900 eV": 177.5}, "error_in_%": {"Br and Sb at 400 eV": -18.1, "Br_GW and Sb_sv_GW at 900 eV": -16.1}}, {"distance_Å": 1.1, "all_electrons_eV": 138.2, "VASP_eV": {"Br and Sb at 400 eV": 131.0, "Br_GW and Sb_sv_GW at 900 eV": 121.2}, "error_in_%": {"Br and Sb at 400 eV": -5.2, "Br_GW and Sb_sv_GW at 900 eV": -12.3}}, {"distance_Å": 1.2, "all_electrons_eV": 92.06, "VASP_eV": {"Br and Sb at 400 eV": 95.63, "Br_GW and Sb_sv_GW at 900 eV": 84.61}, "error_in_%": {"Br and Sb at 400 eV": 3.9, "Br_GW and Sb_sv_GW at 900 eV": -8.1}}, {"distance_Å": 1.3, "all_electrons_eV": 61.68, "VASP_eV": {"Br and Sb at 400 eV": 66.98, "Br_GW and Sb_sv_GW at 900 eV": 59.08}, "error_in_%": {"Br and Sb at 400 eV": 8.6, "Br_GW and Sb_sv_GW at 900 eV": -4.2}}, {"distance_Å": 1.4, "all_electrons_eV": 40.97, "VASP_eV": {"Br and Sb at 400 eV": 45.03, "Br_GW and Sb_sv_GW at 900 eV": 40.41}, "error_in_%": {"Br and Sb at 400 eV": 9.9, "Br_GW and Sb_sv_GW at 900 eV": -1.4}}, {"distance_Å": 1.5, "all_electrons_eV": 26.61, "VASP_eV": {"Br and Sb at 400 eV": 29.12, "Br_GW and Sb_sv_GW at 900 eV": 26.65}, "error_in_%": {"Br and Sb at 400 eV": 9.4, "Br_GW and Sb_sv_GW at 900 eV": 0.2}}, {"distance_Å": 1.6, "all_electrons_eV": 16.64, "VASP_eV": {"Br and Sb at 400 eV": 18.04, "Br_GW and Sb_sv_GW at 900 eV": 16.72}, "error_in_%": {"Br and Sb at 400 eV": 8.4, "Br_GW and Sb_sv_GW at 900 eV": 0.5}}, {"distance_Å": 1.8, "all_electrons_eV": 5.034, "VASP_eV": {"Br and Sb at 400 eV": 5.426, "Br_GW and Sb_sv_GW at 900 eV": 5.004}, "error_in_%": {"Br and Sb at 400 eV": 7.8, "Br_GW and Sb_sv_GW at 900 eV": -0.6}}, {"distance_Å": 2.0, "all_electrons_eV": -0.245, "VASP_eV": {"Br and Sb at 400 eV": -0.152, "Br_GW and Sb_sv_GW at 900 eV": -0.284}}, {"distance_Å": 2.2, "all_electrons_eV": -2.42, "VASP_eV": {"Br and Sb at 400 eV": -2.412, "Br_GW and Sb_sv_GW at 900 eV": -2.449}}]}, "notes_on_the_results": {"doubts": ["At 0.4 Å a coupled-cluster amplitude is over 0.25, so one determinant describes the pair poorly, and MP2 and CCSD(T) are less sure there."]}, "run_times": ["a free atom's levels in PySCF, in r²SCAN and then Hartree–Fock, to choose its frozen core, 2 runs (1 atoms): 5 to 17 s each on 16 vCPUs (AMD EPYC).", "all-electron runs of a free atom in PySCF: a search of its configurations in r²SCAN, and then LDA, PBE0, ωB97M-V, Hartree–Fock, MP2 and CCSD(T), 2 runs (1 atoms): 47 to 137 s each on 16 vCPUs (AMD EPYC).", "all-electron runs of the pair at each distance in PySCF: a search of its configurations in r²SCAN, and then LDA, PBE0, ωB97M-V, Hartree–Fock, MP2 and CCSD(T) (2 atoms): 3,889 s on 32 vCPUs (Intel Xeon).", "a search of the pair's configurations, in all-electron Hartree–Fock in PySCF (2 atoms): 1,053 s on 16 vCPUs (Intel Xeon).", "all-electron r²SCAN single points without spin in PySCF, of the pair and its atoms (2 atoms): 130 s on 16 vCPUs (Intel Xeon)."]}